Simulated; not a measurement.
{"compound": "Hf(C5H4Me)2Cl2", "formula": "C12H14Cl2Hf", "g_per_mol": 407.6, "ligands_with_charges_guessed_from_their_bond_lengths": {"C5H4Me": "Cc1cc[cH-]c1, bound by 5 C", "Cl": "[Cl-], bound by 1 Cl"}, "crystal": "The start is a measured structure (at 120 K, Wisniewska et al., 2007, doi:10.1107/S1600536807029868; COD 2214811). As it's used here, it's in Pnma and is made of molecules, with 4 C12H14Cl2Hf in a primitive cell.", "method": "Plane-wave PAW DFT in VASP 6.6.1, at 520 eV, without spin–orbit coupling. rev-vdW-DF2 relaxed the crystal, with its cell and in its starting symmetry unless a mode at Γ proved clearly unstable, and the free molecule. r²SCAN-D4, r²SCAN+rVV10 and, in all but the dearest crystals, PBE0-D4 are single points on those structures. The compound is taken to stay this crystal and to evaporate whole: melting, other crystal forms, the loss of a ligand and decomposition weren't calculated, so a value doesn't show that it can be sublimed. Each molecule is in a cube that keeps it over 9 Å from its images, with a dipole correction. The crystal's k-mesh is 3×2×1 for its energies, in a primitive cell of 6.4×12.2×15.3 Å, and repeats over at least 10.5 Å for its relaxation. PBE0's exact exchange is cut off at 7 Å in both phases. No larger or smaller molecule was tried in the vapour. Every method shares rev-vdW-DF2's harmonic vibrations. The crystal has no thermal expansion or disorder, which overstates the entropy of sublimation and the pressure. The gas is ideal, with one conformer and any mirror image. Above its melting point the real pressure is the liquid's, which is lower. The vibrations come from finite differences, of 0.015 Å in the gas and 0.015 Å in the crystal, in a cell of 232 atoms at one k-point, with Phonopy and no dipole–dipole correction. Imaginary modes count as real, and none as under 8 cm⁻¹. By our own approximation, each group that can turn has a weak further spring, so that its entropy tends to a free rotor's and doesn't grow without limit.", "known_errors": ["In a check against measurements, rev-vdW-DF2 met our marks for enthalpies and temperatures, but missed our mark for changes between like compounds. They're mostly halides, carbonyls, cyclopentadienyls and β-diketonates, with no amide or alkoxide. Some vibrations, single points and gases' shapes were redone after its first scores.", "On 69 measured crystals the enthalpy's mean error was 13% in rev-vdW-DF2, 13% in r²SCAN-D4, 19% in r²SCAN+rVV10 and 11% in PBE0-D4, with biases of +8%, +3%, +17% and +3%. Part of that is the measurements', as two of one compound differ by 13% on average, in the 39 that have several. In rev-vdW-DF2 the change between 92 like pairs was off by 14 kJ/mol (81% of its mean size), with the right sign in 40 of the 53 changes of 10 kJ/mol or more.", "On 29, the kelvins at which a measured pressure is reached were off by 8%, 12%, 8% and 12%, in that order of methods, and the pressures by a mean 1.0, 1.6, 1.0 and 1.7 powers of ten. For the 16 metal-organics, hypothetical packings included, log10 of the calculated pressure over the measured one averaged +1.2, +1.9, +0.1 and +2.4, and 9 M(acac)3's entropies of sublimation were 12 to 20% too high, which r²SCAN+rVV10's high enthalpies offset.", "Hypothetical packings were off by 24% in 25 enthalpies and 15% in 6 temperatures, in rev-vdW-DF2. The worst temperature, ZrBr4's, was off by -44%.", "A second DFT program, our DFT code, repeated 44 early crystals' static energies on the same structures. It differed by a mean 1.5% in r²SCAN+rVV10, but was always lower in rev-vdW-DF2: by 4 to 7% for compounds with carbon, and by up to 18% for halides.", "In small crystals, 680 eV (six tested) or finer grids (five) moved the static energies by 0.6% at most. Another 3 Å on the least vacuum and the mesh's least repeat (eleven) moved them by up to 0.3%, or 2% in SbI3. A larger cell for the vibrations moved six crystals' entropies by up to 1.6%, and their lowest optical modes by up to 7%, but in 39 whose first cell had forces of over 0.04 eV/Å it moved the entropy by up to 6%, and in 17 of those a low mode by 10 to 58%. ", "For a random 30 early molecules of over 35 atoms, a longer search of the gas's shapes, from another seed, gained at most 0.6 kJ/mol (0.3% of the static energy). "], "spin": {"net_unpaired_electrons": "0", "about": "No other spin of the crystal's own molecule was calculated."}, "sublimation": [{"change": "Hf(C5H4Me)2Cl2, crystal → Hf(C5H4Me)2Cl2, gas", "static_energy_kJ_per_mol": {"rev-vdW-DF2": 122.7, "r²SCAN-D4": 106.1, "r²SCAN+rVV10": 126.7, "PBE0-D4": 105.5, "range": "21.2 kJ/mol, 18% of their mean size"}, "enthalpy_at_298_K_kJ_per_mol": {"rev-vdW-DF2": 117.5, "r²SCAN-D4": 100.9, "r²SCAN+rVV10": 121.5, "PBE0-D4": 100.2, "range": "21.3 kJ/mol, 19% of their mean size"}, "entropy_at_298_K_and_1_bar_J_per_mol_K": 219, "zero_point_change_kJ_per_mol": -3.6}], "vapour_pressure_over_the_crystal": {"°C": [25, 100, 150, 200], "log10_Pa": {"rev-vdW-DF2": [0.0], "r²SCAN-D4": [-1.3, 2.3, 3.9, 5.2], "r²SCAN+rVV10": [-4.9, -0.6, 1.4, 2.9], "PBE0-D4": [-1.1, 2.4, 4.0, 5.3]}, "K_at_which_it_is_133_Pa_(1_Torr)": {"rev-vdW-DF2": 431, "r²SCAN-D4": 369, "r²SCAN+rVV10": 446, "PBE0-D4": 367, "range": "79 K, 20% of their mean size"}}, "parts_of_the_first_static_energy_kJ_per_mol": {"parting_the_rigid_molecules_in_rev-vdW-DF2": 126.4, "their_relaxing_in_the_gas_in_rev-vdW-DF2": -3.7, "the_D4_term_of_r²SCAN-D4": 58.3, "the_D4_term_of_PBE0-D4": 101.2}, "in_rev-vdW-DF2": {"mean_bonds_Å": {"measured": {"Hf–Cl": 2.433, "Hf–C": 2.49}, "relaxed_crystal": {"Hf–Cl": 2.433, "Hf–C": 2.495}, "gas": {"Hf–Cl": 2.406, "Hf–C": 2.506}}, "crystal": {"density_g_per_cm3": 2.262, "short_contacts_between_molecules_Å": {"C···H": 2.67, "Cl···H": 2.79, "Cl···C": 3.55, "Hf···Cl": 4.15}, "lowest_optical_modes_at_Γ_cm-1": "25 25 26 34 37 37 38 42 42 49 50 52", "space_group": "Pnma", "hall_symbol": "-P 2ac 2n", "cell_Å_and_degrees": [12.169, 15.259, 6.447, 90.0, 90.0, 90.0], "fractional_sites": "Hf 0.5806 0.7500 0.8950; Cl 0.6322 0.7500 0.5312; Cl 0.7709 0.7500 0.0133; C 0.6814 0.5395 0.7540; C 0.4225 0.6498 0.9368; C 0.4842 0.6472 0.1249; C 0.4878 0.6114 0.7792; C 0.5865 0.6064 0.0812; C 0.5900 0.5844 0.8667; H 0.7616 0.5543 0.8244; H 0.6841 0.5599 0.5903; H 0.6697 0.4678 0.7584; H 0.3399 0.6761 0.9183; H 0.4572 0.6719 0.2748; H 0.4651 0.6052 0.6163; H 0.6528 0.5965 0.1920"}, "gas": {"Hf(C5H4Me)2Cl2": {"search": "The learned potential OrbMol-v2 relaxed 24 shaken starts, with any groups turned, and no other isomer tried. DFT relaxed the shape that it has in the crystal's start, and the potential's lowest. They ended within 0.3 kJ/mol. One ring was then turned halfway to its next atom and it was relaxed again, which gained under 0.3 kJ/mol, if anything.", "ligand_atoms_at_bonding_distance": "Hf has 10 C and 2 Cl", "dipole_D": 3.68, "symmetry_within_0.3_Å": {"symmetry_number": 2}, "lowest_modes_cm-1": "16i 37 103 104 107 121 133 143 148 160 162 277", "structure_Å": "Hf 0.026 -0.027 -0.097; Cl -1.639 -0.897 1.406; Cl 0.882 1.682 1.364; C -2.499 2.446 0.173; C 1.766 -1.686 2.510; C -1.073 0.013 -2.321; C -0.075 1.034 -2.337; C 1.033 -2.027 -1.166; C 2.031 -1.007 -1.183; C -2.078 0.410 -1.403; C -0.479 2.045 -1.430; C 0.820 -2.398 0.185; C 2.418 -0.763 0.158; C -1.716 1.664 -0.835; C 1.666 -1.612 1.018; H -3.205 3.128 -0.331; H -1.834 3.052 0.805; H -3.079 1.778 0.826; H 2.051 -0.713 2.934; H 0.806 -1.986 2.955; H 2.527 -2.425 2.810; H -1.079 -0.890 -2.925; H 0.818 1.050 -2.956; H 0.546 -2.464 -2.034; H 2.443 -0.525 -2.066; H -2.962 -0.166 -1.140; H 0.080 2.946 -1.190; H 0.099 -3.131 0.537; H 3.141 -0.019 0.487"}}}, "run_times": ["r²SCAN single point on a molecule, to choose its spin, in VASP (29 atoms): 176 s on 16 vCPUs (AMD EPYC).", "rev-vdW-DF2 relaxation of a crystal and its cell in VASP (116 atoms): 663 s on 16 vCPUs (Intel Xeon).", "rev-vdW-DF2 force constants of a crystal by finite differences in VASP, 4 runs (232 atoms): 1,985 to 2,356 s each on 32 vCPUs (AMD EPYC).", "phonons and free energies from the force constants, in Phonopy (116 atoms): 4 s on 4 vCPUs (AMD EPYC).", "single points on a crystal, up to r²SCAN+rVV10, in VASP (116 atoms): 324 s on 16 vCPUs (AMD EPYC).", "single points on a crystal, up to PBE0, in VASP (116 atoms): 3,278 s on 16 vCPUs (Intel Xeon).", "rev-vdW-DF2 single point on a molecule in its crystal's shape, in VASP (29 atoms): 87 s on 16 vCPUs (AMD EPYC).", "a search of a molecule's shapes, with the learned potential OrbMol-v2 (29 atoms): 156 s on 8 vCPUs (AMD EPYC).", "rev-vdW-DF2 relaxation of a molecule in VASP, 3 runs (29 atoms): 636 to 1,075 s each on 16 vCPUs (AMD EPYC).", "rev-vdW-DF2 force constants of a molecule by finite differences in VASP, 2 runs (29 atoms): 997 to 1,176 s each on 16 vCPUs (AMD EPYC).", "single points on a molecule, up to r²SCAN+rVV10, in VASP (29 atoms): 337 s on 16 vCPUs (AMD EPYC).", "single points on a molecule, up to PBE0, in VASP (29 atoms): 224 s on 16 vCPUs (AMD EPYC)."]}